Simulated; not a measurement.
{"property": "how strain changes a hop's barrier", "host": "bixbyite Y2O3", "formula": "Y2O3", "defect": "an interstitial Na", "symbol": "Na_i", "method": "Plane-wave PAW DFT, in a supercell of 160 sites with one k-point away from Γ, Gaussian smearing of 0.01 eV and no symmetry, at 0 K and without vibrations, dispersion or spin–orbit coupling. The starts are the lowest form and the highest saddle of the lowest path for long-range travel that a search with elastic bands had found in r²SCAN, without strain and with an older build. r²SCAN relaxed the atoms to 0.005 eV/Å without strain, and to 0.01 at each strain of the series. The saddle, to twice those forces, came from a minimum-mode search that tested its curvature and order once but not its ends, and was mostly followed by relaxations across that mode and our own Newton steps along it. HSE06 and PBEsol each moved the atoms again, without strain. Each method has its own lattice and elastic constants, and its cutoff's middle is 570 eV in r²SCAN, 510 eV in HSE06 and 510 eV in PBEsol. Each relaxed cell was searched for lower electronic states. A strained one starts from the unstrained structure and magnetic order, so another form may come lower under strain. Dipoles come from the stress less the perfect supercell's, averaged over the defect's own symmetry. Charged formation energies have Kumagai and Oba's correction, with r²SCAN's static permittivity and its slope in the strain. Their dipoles take the band edge's own slope, in place of the program's estimated offset. A barrier is a plain difference of energies.", "known_error": "This kind missed its check against measurements. The main methods missed five measured migration volumes, all small, by 93% of their mean size on average. Only one was in a host with a gap, germanium, where r²SCAN has the right sign but over twice the size. No saddle's anisotropy was checked. A migration volume can depend on the supercell's size, mostly in oxides and Ge. In r²SCAN a larger supercell changed 13 of 77 migration volumes by over 10% and 0.5 Å³, with a median of 19% among those. Ten of them were among the 32 in oxides, and two among the five in Ge.", "definitions": "Strain and stress are positive in tension. The conventional cell's a lies along x and its b in the plane of x and y, and tensors are listed as xx, yy, zz, yz, xz and xy. The elastic dipole is minus the formation energy's slope in the strain, with the atoms' chemical potentials fixed. The relaxation volume is that energy's slope in the pressure, where 1 Å³ is 6.24 meV/GPa. It's the crystal's change of volume at a fixed number of sites. An atom's listed neighbours are only its nearest, and may leave out bonds that are over about a tenth longer. A charged defect's values depend on where its electrons go, and have the Fermi level tied to the valence band's top unless they name the conduction band. Where a strain splits either edge, dipoles and slopes take its mean. The barrier is the saddle's energy over the lowest form's, which needn't lie beside it, and leaves out the defect's formation. The migration dipole is the saddle's less the mean over the lowest form's orientations, and a positive migration volume means that pressure raises the barrier. Under biaxial strain the crystal is a film on the named plane with a free face, and under uniaxial stress a bar along the named direction with free sides, both by linear elasticity. Slopes are for the printed orientation under each equivalent plane or direction. The series takes at each sign the one that lowers the energy most, as if the defect could turn, and does so for the form and the saddle separately, so it gives the easiest copy of this hop, which needn't be enough for long-range travel. The barrier's slopes hold only while a strain splits the lowest form's orientations by less than kT.", "notes": ["Another form lay within 0.15 eV of the lowest, and could fall below it under strain.", "This charge needn't be the stable one at a given Fermi level."], "host_crystal": {"space_group": "Ia-3", "a_b_c_Å": {"r²SCAN": [10.609, 10.609, 10.609], "HSE06": [10.587, 10.587, 10.587], "PBEsol": [10.544, 10.544, 10.544]}, "volume_per_atom_Å3": {"r²SCAN": 14.93, "HSE06": 14.83, "PBEsol": 14.65}, "bulk_modulus_GPa": {"r²SCAN": 149, "HSE06": 149, "PBEsol": 149}, "elastic_constants_in_r²SCAN_GPa": {"C11": 223, "C12": 112, "C44": 75}, "band_gap_eV": {"r²SCAN": 4.67, "HSE06": 5.69, "PBEsol": 4.12}, "gap_under_pressure_meV_per_GPa": {"r²SCAN": 27.2, "HSE06": 28.9, "PBEsol": 25.6}}, "lowest_form": {"charge": 1, "net_spin_μB": 0, "structure_in_r²SCAN": {"point_group_within_0.1_Å": "-3", "in_words": "One Na lies between the sites, with 6 O at 2.31 Å and 6 Y at 2.79 Å.", "nearest_atoms_Å": ["Na 0.00 0.00 0.00", "O -1.27 1.12 1.56", "O -1.56 -1.27 -1.12", "O 1.12 -1.56 1.27", "O 1.27 -1.12 -1.56", "O 1.56 1.27 1.12", "O -1.12 1.56 -1.27", "Y 0.02 -2.77 -0.35", "Y -2.77 0.35 -0.02", "Y -0.35 -0.02 -2.77", "Y -0.02 2.77 0.35", "Y 2.77 -0.35 0.02", "Y 0.35 0.02 2.77"]}, "Bader_charges_and_volumes_in_r²SCAN": "Na +0.82 e and 6.7 Å³; the perfect host's O -1.47 e and 16.2 Å³; the perfect host's Y +2.21 e and 12.9 Å³", "elastic_dipole_eV": {"r²SCAN": [6.2, 6.2, 6.2, -0.1, -0.1, 0.1], "HSE06": [6.3, 6.3, 6.3, 0.0, 0.0, 0.0], "PBEsol": [6.5, 6.5, 6.5, 0.0, 0.0, 0.0]}, "relaxation_volume_Å3": {"r²SCAN": 6.7, "HSE06": 6.8, "PBEsol": 7.0}, "relaxation_volume_with_the_Fermi_level_at_the_conduction_band_Å3": {"r²SCAN": 11.1, "HSE06": 11.4, "PBEsol": 11.1}}, "saddle": {"charge": 1, "net_spin_μB": 0, "structure_in_r²SCAN": {"point_group_within_0.1_Å": "1", "in_words": "One Na lies between the sites, with 3 O at 2.02 to 2.07 Å and 3 Y at 2.58 to 2.73 Å. The host's other largest moves are Y by 0.38 Å.", "nearest_atoms_Å": ["Na 0.00 0.00 0.00", "O 0.84 0.56 1.75", "O 0.83 -1.81 -0.44", "O -1.71 0.70 -0.92", "Y -0.71 -1.04 -2.25", "Y -0.78 2.35 0.75", "Y 2.55 -0.66 0.68"]}, "Bader_charges_and_volumes_in_r²SCAN": "Na +0.81 e and 7.2 Å³", "elastic_dipole_eV": {"r²SCAN": [10.8, 8.9, 9.4, 3.6, 3.3, -2.9], "HSE06": [10.9, 9.1, 9.5, 3.7, 3.4, -2.9], "PBEsol": [11.0, 9.0, 9.6, 3.5, 3.3, -2.9]}, "relaxation_volume_Å3": {"r²SCAN": 10.4, "HSE06": 10.6, "PBEsol": 10.7}, "relaxation_volume_with_the_Fermi_level_at_the_conduction_band_Å3": {"r²SCAN": 14.8, "HSE06": 15.2, "PBEsol": 14.8}}, "hop": {"largest_moves_between_its_ends": "Na by (1.3, 1.3, -1.4) Å", "barrier_eV": {"r²SCAN": 1.14, "HSE06": 1.13, "PBEsol": 1.1}, "migration_dipole_eV": {"r²SCAN": [4.5, 2.7, 3.1, 3.6, 3.3, -2.9], "HSE06": [4.6, 2.8, 3.2, 3.7, 3.4, -2.9], "PBEsol": [4.5, 2.5, 3.1, 3.5, 3.3, -2.9]}, "migration_volume_Å3": {"r²SCAN": 3.7, "HSE06": 3.8, "PBEsol": 3.6}, "slopes_of_the_barrier": {"meV_per_%_of_biaxial_strain": {"(0 0 1)": {"r²SCAN": -40, "HSE06": -42, "PBEsol": -38}, "(0 1 0)": {"r²SCAN": -50, "HSE06": -51, "PBEsol": -50}, "(1 0 0)": {"r²SCAN": -12, "HSE06": -15, "PBEsol": -10}}, "meV_per_%_of_strain_under_uniaxial_stress": {"[1 1 0]": {"r²SCAN": 18, "HSE06": 18, "PBEsol": 20}, "[1 -1 0]": {"r²SCAN": -51, "HSE06": -52, "PBEsol": -51}, "[1 0 -1]": {"r²SCAN": 19, "HSE06": 20, "PBEsol": 20}, "[1 0 1]": {"r²SCAN": -60, "HSE06": -61, "PBEsol": -59}, "[0 1 -1]": {"r²SCAN": 38, "HSE06": 38, "PBEsol": 38}, "[0 1 1]": {"r²SCAN": -47, "HSE06": -50, "PBEsol": -46}}}, "classical_rates_with_an_assumed_prefactor_of_1e13_per_s": {"at_400_°C": {"log10_of_hops_per_s": {"r²SCAN": 4.5, "HSE06": 4.5, "PBEsol": 4.8}, "factor_at_1_GPa_of_pressure": {"r²SCAN": 0.67, "HSE06": 0.67, "PBEsol": 0.68}, "range_of_the_methods_in_decades": 0.3}}}, "agreement_of_the_methods": "Each of the defect's volumes and slopes has 3 methods. Of the 14 that aren't close to zero, they agree on every sign, and their range is a median 3% of the largest size.", "series_in_r²SCAN": {"hydrostatic_pressure": {"volume_change_%": [-1.5, 0.0, 1.5], "pressure_GPa": [2.31, 0.0, -2.16], "lowest_form": {"mean_distance_from_Na_to_its_6_nearest_O_Å": [2.295, 2.306, 2.317]}, "saddle": {"mean_distance_from_Na_to_its_3_nearest_O_Å": [2.032, 2.042, 2.053]}, "barrier_eV": [1.19, 1.139, 1.087]}, "biaxial_strain_on_(0 0 1)_unless_another_is_named": {"strain_%": [-2.0, -1.0, 0.0, 1.0, 2.0], "stress_GPa": [-4.7, -2.29, 0.0, 2.16, 4.2], "volume_change_per_unit_strain": 0.99, "lowest_form": {"mean_distance_from_Na_to_its_6_nearest_O_Å": [2.291, 2.298, 2.306, 2.313, 2.32]}, "saddle": {"plane": ["(1 0 0)", "(1 0 0)", null, "(0 1 0)", "(0 1 0)"], "mean_distance_from_Na_to_its_3_nearest_O_Å": [2.037, 2.039, 2.042, 2.053, 2.07]}, "barrier_eV": [1.147, 1.147, 1.139, 1.082, 1.004]}, "uniaxial_stress_along_[1 1 0]_unless_another_is_named": {"strain_%": [-1.0, 0.0, 1.0], "stress_GPa": [-1.81, 0.0, 1.76], "volume_change_per_unit_strain": 0.4, "lowest_form": {"direction": ["[1 -1 0]", null, "[1 1 0]"], "mean_distance_from_Na_to_its_6_nearest_O_Å": [2.299, 2.306, 2.305]}, "saddle": {"direction": ["[0 1 -1]", null, "[1 0 1]"], "mean_distance_from_Na_to_its_3_nearest_O_Å": [2.041, 2.042, 2.049]}, "barrier_eV": [1.097, 1.139, 1.081]}}, "run_times": ["r²SCAN relaxation and search for lower states of the perfect supercell, in the DFT code (160 atoms): 117 s on 16 vCPUs (AMD EPYC).", "r²SCAN relaxation and search for lower states, in the DFT code (161 atoms): 196 s on 16 vCPUs (Intel Xeon).", "r²SCAN relaxations and searches for lower states under strain of the perfect supercell, in the DFT code, 8 runs (160 atoms): 205 to 550 s each on 16 vCPUs (AMD EPYC).", "r²SCAN relaxations and searches for lower states under strain, in the DFT code (161 atoms): 1,402 s on 16 vCPUs (Intel Xeon).", "r²SCAN saddle search and search for lower states, in the DFT code (161 atoms): 454 s on 16 vCPUs (AMD EPYC).", "r²SCAN saddle searches and searches for lower states under strain, in the DFT code (161 atoms): 1,471 s on 16 vCPUs (Intel Xeon).", "HSE06 relaxation and search for lower states of the perfect supercell, in the DFT code (160 atoms): 39 s on one H200.", "HSE06 relaxation and search for lower states, in the DFT code (161 atoms): 34 s on one H200.", "HSE06 saddle search and search for lower states, in the DFT code (161 atoms): 37 s on one H200.", "PBEsol relaxation and search for lower states of the perfect supercell, in the DFT code (160 atoms): 136 s on 8 vCPUs (AMD EPYC).", "PBEsol relaxation and search for lower states, in the DFT code (161 atoms): 257 s on 8 vCPUs (Intel Xeon).", "PBEsol saddle search and search for lower states, in the DFT code (161 atoms): 139 s on 8 vCPUs (AMD EPYC)."]}